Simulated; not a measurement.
{"formula": "VPd5As", "space_group": "P4/mmm", "property": "magnetic ground state among collinear orders", "method": {"name": "r²SCAN", "program": "dft", "known_error": "On metals of V to Ni other than oxides and halides in our tests, it told rightly whether a magnet has a net moment or is an antiferromagnet in 82 of 96, made strong magnets' net moments 14% too large on average, and gave moments to 13 of 22 that have no magnetic order. Its competing phases and elements may have used any of our builds. Put on one zero, their energies agreed within 0.13 meV per atom in nine of ten, but about one magnetic run in fifty ended in another state."}, "notes": ["The moments are spins alone, and a site's is that within a sphere whose radius is about 0.4 of its atom's shortest bond.", "The polarisation is averaged over about 0.1 eV.", "Moments that are too large can reverse the polarisation's sign, as they do in iron.", "In our tests r²SCAN made most magnetic metals' net moments too large, a few by over half. A weak moment can be several times too large, and even a large one may not be real."], "caution": "Some of these results are doubtful; see the notes after them.", "values": {"magnetic_order": "ferromagnetic", "kind_of_order_is_decided_in_this_method": true, "net_moment_μB_per_formula_unit": 2.15, "magnetisation_T": 0.23, "site_moments_μB": {"V": 2.0}, "spin_polarisation_at_fermi_level_percent": 58, "list_of_orders": [{"order": "parallel spins", "energy_meV_per_magnetic_atom": 0}, {"order": "spins opposed in none of the V–V pairs at 3.95 Å and half at 6.97 Å", "energy_meV_per_magnetic_atom": 10.6}, {"order": "spins opposed in all of the V–V pairs at 3.95 Å and none at 6.97 Å", "energy_meV_per_magnetic_atom": 11.7}, {"order": "spins opposed in all of the V–V pairs at 3.95 Å and all at 6.97 Å", "energy_meV_per_magnetic_atom": 15.3}]}, "structure": {"cell": {"a": 3.947, "c": 6.966}, "sites": [["V", "1a", 0, 0, 0], ["Pd", "1c", 0.5, 0.5, 0], ["Pd", "4i", 0, 0.5, 0.2791], ["As", "1d", 0.5, 0.5, 0.5]], "relaxed_in": "r²SCAN", "starting_structure": "a calculated one from the Open Quantum Materials Database"}, "ground_state": {"method": "r²SCAN", "program": "dft", "energy_above_hull_meV_per_atom": 0}, "notes_on_the_results": {"notes": ["By their coarse meshes of k-points, the list's energies can be several meV off.", "This is the lowest state found from eight collinear starts. The list's distances and energies, per V, are from rougher runs with fewer k-points, on the structure relaxed from parallel spins. With the full k-points, and relaxed only where that promised a gain, the best other state of short period (spins opposed in all of the pairs at 3.95 Å and none at 6.97 Å) lies 11.1 meV per V higher. An order that turns over less often, as with two layers up and two down, or unevenly, as with one spin in four, lies closer to parallel spins, at +10.6 meV per V with the full k-points, but isn't counted as the best other state. The list leaves out further states, from +25 up."]}}